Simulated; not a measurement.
{"material": "amorphous Zn₃₀In₂₆Sn₂₃Ga₂₁ oxide", "family": "amorphous oxide semiconductors", "design": {"base": "In", "second": "Zn", "second_percent": 30, "third": "Ga", "third_percent": 21, "fourth": "Sn", "fourth_percent": 23}, "nominal_atomic_percent": {"Ga": 8.52, "In": 10.55, "O": 59.43, "Sn": 9.33, "Zn": 12.17}, "method": "One cell of this glass, which learned potentials quenched from the melt and DFT then relaxed. One cell's values scatter about the glass's. Springs kept the hot anions from pairing. So fast a quench leaves more disorder than a real glass has, and the composition may really crystallise or unmix. VASP then calculated the cells in r²SCAN+rVV10 at one k-point, without spin. A cell counts as relaxed if no force is over 0.15 eV/Å. A learned potential proposes how the ions follow a strain or a field, and directions in which it slides are pinned. That can leave one cell's modulus a fifth too high. The moduli are Voigt's averages, an upper bound. Neighbours are counted within 1.32 times the cation's usual distance to its three nearest anions, and their means are over the cations. The mean bond length averages each kind of bond's median. The formation energy is from the elements' crystals and molecules, whose runs had their own cutoff and k-meshes, with no correction. The electrons' responses are plain r²SCAN's. ε∞ is from our DFT code, by perturbation theory on a 3×3×3 mesh, with the cells as VASP had relaxed them. The ions' part of κ is VASP's, with Born charges from a finite field at one k-point. The spectrum is VASP's, of independent electrons on a 3×3×3 mesh, with the empty bands raised by HSE06's shift. Tauc's line is fitted where α is 30,000 to 200,000 per cm, and no gap is given where it ends well below the cells' lowest transitions. The index is at 633 nm, from our DFT code's ε∞, with that spectrum's dispersion.", "check_against_measurements": {"summary": "Against measurements on dense films and bulk glasses of oxides and oxynitrides, this method's mean error, and its root-mean-square error in a change, were: density 1% low and 5% (45 cases); Young's modulus 18% low and 21% (29 cases); index 1% high and 3% (34 cases); dielectric constant κ 3% low and 37% (76 cases); Tauc gap 13% low and 23% (31 cases, and 1 with no value). Over amorphous materials of all sorts, they were 1% high and 2% for 50 bond lengths, and 1% high and 13% for 53 coordination numbers. No formation energy or thermal conductivity was compared. Those cases had ε∞ from VASP's finite field at one k-point, so the index and κ with our DFT code's ε∞ haven't been compared with measurements.", "properties": {"density": {"bar": "met", "least_change_taken_as_resolved": "12%"}, "Young's modulus": {"bar": "missed, with an error in a change of 21% (23% among films), against a bar of 11% and 64% for predicting no change", "least_change_taken_as_resolved": "26%"}, "refractive index": {"bar": "missed, with an error in a change of 4.1% among films, against a bar of 3.5% and 19% for predicting no change", "least_change_taken_as_resolved": "7%"}, "dielectric constant κ": {"bar": "missed, with an error in a change of 37% (45% among films), against a bar of 15% and 90% for predicting no change", "least_change_taken_as_resolved": "57%"}, "mean bond length": {"bar": "missed, with an error in a change of 2.7% among films, against a bar of 2% and 22% for predicting no change", "least_change_taken_as_resolved": "4%"}, "mean coordination number": {"bar": "missed, with an error in a change of 13% (15% among films), against a bar of 10% and 69% for predicting no change", "least_change_taken_as_resolved": "17%"}}}, "atoms_in_the_cell": {"Ga": 8, "In": 10, "O": 59, "Sn": 10, "Zn": 12}, "density_g_per_cm3": 6.241, "youngs_modulus_gpa": 116.52, "mean_coordination": 5.15, "mean_bond_length_angstrom": 2.048, "formation_energy_ev_per_atom": -1.764, "static_dielectric_constant": 14.03, "refractive_index": 2.123, "bulk_modulus_gpa": 122.449, "shear_modulus_gpa": 43.432, "electronic_dielectric_constant": 4.266, "hse06_gap_between_levels_at_gamma_ev": 2.368, "failures": [], "structure_from_the_learned_potential": {"cubic_cell_side_angstrom": 10.722, "positions_angstrom": {"Ga": [[5.382, 10.15, 5.038], [6.546, 4.043, 7.975], [7.143, 2.1, 10.606], [4.816, 8.021, 2.535], [1.668, 5.017, 5.56], [5.797, 1.216, 7.736], [10.044, 7.219, 6.149], [0.324, 5.814, 3.12]], "In": [[5.183, 5.999, 5.513], [0.519, 10.081, 7.456], [1.599, 2.889, 2.461], [7.647, 10.416, 2.286], [9.463, 7.636, 0.446], [6.524, 3.039, 4.081], [4.241, 3.177, 10.592], [9.184, 3.3, 2.155], [3.938, 2.523, 5.409], [2.324, 8.228, 4.452]], "O": [[3.147, 7.098, 2.866], [3.534, 7.764, 8.509], [5.855, 7.76, 9.749], [8.837, 2.698, 0.149], [9.758, 9.011, 6.574], [5.968, 5.796, 7.44], [6.086, 2.513, 9.11], [1.442, 9.592, 0.68], [0.204, 7.244, 1.95], [8.69, 6.281, 7.273], [8.398, 2.41, 5.399], [8.479, 8.361, 9.372], [3.972, 8.383, 0.676], [2.99, 2.04, 9.427], [0.971, 1.406, 0.72], [5.209, 8.694, 6.266], [10.673, 0.985, 6.181], [9.423, 10.108, 3.433], [8.546, 3.575, 7.904], [4.664, 4.259, 4.272], [2.593, 1.697, 3.927], [8.72, 7.419, 4.757], [6.203, 9.076, 1.746], [0.225, 4.284, 1.62], [3.209, 3.682, 1.545], [7.909, 6.703, 1.552], [7.049, 0.261, 0.077], [2.176, 9.127, 6.353], [6.047, 3.229, 0.832], [7.326, 4.423, 2.544], [1.723, 4.669, 3.737], [10.699, 4.51, 6.37], [7.169, 4.906, 5.092], [9.342, 9.795, 0.829], [10.625, 1.703, 3.044], [10.003, 0.762, 8.794], [7.535, 0.505, 7.719], [9.84, 5.869, 10.101], [4.182, 9.468, 3.717], [4.994, 10.481, 8.925], [5.22, 1.366, 4.094], [0.46, 6.785, 7.66], [0.68, 6.804, 4.834], [2.188, 10.229, 8.659], [0.664, 3.811, 9.184], [2.161, 6.454, 10.648], [4.092, 0.465, 0.866], [3.949, 4.765, 9.235], [7.808, 1.785, 2.754], [5.773, 2.866, 6.663], [4.947, 5.917, 1.106], [3.093, 6.357, 5.782], [2.558, 3.621, 6.474], [5.872, 6.976, 3.732], [4.466, 0.524, 6.499], [7.09, 10.234, 4.445], [7.132, 5.205, 9.577], [9.501, 4.95, 3.683], [1.403, 9.937, 3.527]], "Sn": [[5.412, 9.654, 10.713], [4.052, 6.643, 10.095], [10.084, 5.118, 8.257], [6.741, 5.186, 0.793], [2.418, 0.38, 10.431], [9.03, 1.72, 7.201], [7.763, 6.187, 3.577], [7.26, 6.994, 8.527], [0.167, 10.456, 2.007], [3.856, 9.496, 7.531]], "Zn": [[10.536, 2.254, 10.058], [3.873, 0.546, 2.852], [9.091, 1.122, 4.225], [8.54, 9.286, 5.114], [0.851, 5.15, 0.049], [8.519, 10.285, 9.523], [2.016, 7.825, 1.276], [3.677, 5.13, 2.759], [1.104, 0.768, 4.675], [2.248, 7.063, 7.387], [8.979, 4.339, 5.55], [2.472, 3.618, 8.357]]}}, "structure_relaxed_by_dft": {"cubic_cell_side_angstrom": 10.713, "positions_angstrom": {"Ga": [[5.382, 10.163, 5.027], [6.54, 4.049, 7.97], [7.139, 2.101, 10.607], [4.804, 8.003, 2.531], [1.67, 5.01, 5.552], [5.782, 1.214, 7.737], [10.036, 7.208, 6.142], [0.325, 5.812, 3.109]], "In": [[5.169, 5.972, 5.501], [0.521, 10.069, 7.455], [1.594, 2.89, 2.461], [7.639, 10.405, 2.282], [9.456, 7.631, 0.437], [6.527, 3.021, 4.097], [4.241, 3.161, 10.584], [9.175, 3.298, 2.166], [3.931, 2.513, 5.403], [2.317, 8.221, 4.441]], "O": [[3.13, 7.083, 2.855], [3.552, 7.75, 8.485], [5.854, 7.763, 9.747], [8.836, 2.702, 0.154], [9.753, 9.008, 6.57], [5.955, 5.803, 7.427], [6.075, 2.516, 9.111], [1.424, 9.579, 0.656], [0.195, 7.258, 1.954], [8.679, 6.278, 7.269], [8.39, 2.399, 5.407], [8.474, 8.356, 9.356], [3.959, 8.384, 0.666], [2.985, 2.034, 9.415], [0.979, 1.404, 0.731], [5.234, 8.704, 6.274], [10.671, 0.984, 6.182], [9.425, 10.091, 3.422], [8.542, 3.576, 7.898], [4.657, 4.236, 4.257], [2.595, 1.701, 3.918], [8.708, 7.416, 4.751], [6.201, 9.059, 1.75], [0.216, 4.285, 1.623], [3.151, 3.723, 1.488], [7.914, 6.698, 1.557], [7.038, 0.26, 0.09], [2.169, 9.117, 6.342], [6.039, 3.234, 0.841], [7.312, 4.417, 2.549], [1.729, 4.659, 3.728], [10.696, 4.517, 6.378], [7.159, 4.898, 5.1], [9.33, 9.79, 0.816], [10.617, 1.706, 3.051], [10.004, 0.761, 8.795], [7.528, 0.502, 7.724], [9.845, 5.857, 10.113], [4.172, 9.448, 3.722], [4.989, 10.468, 8.922], [5.218, 1.347, 4.089], [0.454, 6.789, 7.672], [0.681, 6.8, 4.827], [2.188, 10.218, 8.65], [0.667, 3.81, 9.173], [2.155, 6.457, 10.619], [4.09, 0.469, 0.869], [3.967, 4.758, 9.225], [7.803, 1.779, 2.755], [5.767, 2.865, 6.649], [4.951, 5.927, 1.106], [3.091, 6.354, 5.767], [2.561, 3.613, 6.468], [5.86, 6.955, 3.73], [4.437, 0.531, 6.498], [7.096, 10.224, 4.432], [7.135, 5.226, 9.564], [9.493, 4.942, 3.691], [1.422, 9.936, 3.504]], "Sn": [[5.413, 9.639, 10.707], [4.05, 6.635, 10.08], [10.071, 5.123, 8.267], [6.745, 5.187, 0.792], [2.419, 0.377, 10.42], [9.025, 1.715, 7.207], [7.754, 6.176, 3.58], [7.237, 7.013, 8.497], [0.167, 10.446, 1.998], [3.852, 9.486, 7.52]], "Zn": [[10.54, 2.261, 10.058], [3.849, 0.524, 2.853], [9.088, 1.113, 4.23], [8.539, 9.285, 5.118], [0.878, 5.121, 0.054], [8.52, 10.281, 9.534], [2.008, 7.821, 1.265], [3.678, 5.122, 2.747], [1.098, 0.768, 4.666], [2.242, 7.056, 7.379], [8.974, 4.331, 5.56], [2.471, 3.624, 8.351]]}}, "run_times": ["r²SCAN response to a field in our DFT code, 4 runs (99 to 103 atoms): 27 to 38 s each on one H100."]}